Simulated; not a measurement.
{"formula": "KZn(BH4)Cl2", "space_group": "P2_1/m", "property": "spin–orbit splittings at the band edges", "method": {"name": "r²SCAN with spin–orbit coupling", "program": "dft", "known_error": "In our tests on 11 semiconductors with no atom heavier than tellurium, r²SCAN's split-off energies were typically 5% under the measured ones (in Carrier and Wei, arXiv:cond-mat/0403409), while its gaps are usually too narrow, and its spin splittings have had only one test against measurement (Sakano et al., arXiv:1205.3005)."}, "notes": ["The bands, and so the gap, were made self-consistent with spin–orbit coupling, with no atom moved.", "The crystal has an inversion, which with time reversal keeps every level twofold, so no band's spins are split.", "Coordinates of k are in the reciprocal axes of the conventional cell.", "The remaining notes are on the crystal's structure and ground state.", "The gap in r²SCAN is typically 20 to 30% too narrow, by our tests."], "structure": {"cell": {"a": 6.414, "b": 6.007, "c": 8.331, "beta": 103.99}, "sites": [["K", "2e", 0.0031, 0.25, 0.2756], ["Zn", "2e", 0.4917, 0.25, 0.6681], ["B", "2e", 0.7196, 0.25, 0.9087], ["H", "2e", 0.6386, 0.25, 0.0247], ["H", "2e", 0.9125, 0.25, 0.9356], ["H", "4f", 0.3414, 0.5761, 0.1722], ["Cl", "2e", 0.1441, 0.25, 0.6645], ["Cl", "2e", 0.5571, 0.25, 0.4162]], "relaxed_in": "r²SCAN", "starting_structure": "a calculated one from the Materials Project"}, "values": {"r²SCAN_gap_without_the_coupling_eV": 5.69, "r²SCAN_gap_with_the_coupling_eV": 5.69, "valence_top_at": "zone-boundary point k = (0.5, 0, 0)", "conduction_bottom_at": "Γ", "valence_spin_splitting_meV": 0, "valence_spin_splitting_coefficient_α_eV_Å": 0, "conduction_spin_splitting_meV": 0, "conduction_spin_splitting_coefficient_α_eV_Å": 0}, "ground_state": {"method": "r²SCAN", "program": "dft", "energy_above_hull_meV_per_atom": 25, "magnetic_order": "none"}, "notes_on_the_results": {"notes": ["Without the coupling, neither edge is a threefold level that lies clear of the other bands, so no split-off energy is given."]}, "run_times": {"this_property": ["r²SCAN+SOC single point with band energies (18 atoms, 36 k-points, with a search for the band edges over many further k-points): 12 s on 16 vCPUs (AMD EPYC)."]}}